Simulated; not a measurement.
{"formula": "SrCN2", "space_group": "R-3m", "property": "Bader charges", "method": {"name": "r²SCAN, with Bader's analysis of the density", "program": "our DFT code", "known_error": "In our tests on over 100 crystals, our DFT code's and VASP's mean charges of an element differed by 0.01 e in the median, and by about 0.3 e at most, in perchlorates, where our DFT code's match a calculation with all the electrons."}, "notes": ["A Bader charge is not an oxidation state: in a salt it's usually smaller, and in an alloy it also counts how the atoms share the space.", "Our own script averages the atoms' charges, and gives any maximum of the density on a bond between two like atoms of a non-metal or metalloid to those atoms.", "The remaining notes are on the crystal's structure and ground state.", "The gap in r²SCAN is typically 20 to 30% too narrow, by our tests."], "structure": {"cell": {"a": 3.972, "c": 15.096}, "sites": [["Sr", "3a", 0, 0, 0], ["C", "3b", 0, 0, 0.5], ["N", "6c", 0, 0, 0.4185]], "relaxed_in": "r²SCAN", "starting_structure": "a measured one from the Crystallography Open Database"}, "values": {"mean_charges_e": {"Sr": 1.63, "C": 1.7, "N": -1.67}, "mean_basin_volumes_Å3": {"Sr": 18.3, "C": 8.4, "N": 21.0}}, "ground_state": {"method": "r²SCAN", "program": "our DFT code", "energy_above_hull_meV_per_atom": 0, "magnetic_order": "none"}, "run_times": {"this_property": ["Our DFT code, r²SCAN single point with Bader charges (4 atoms, 675 k-points): 2 s on 4 vCPUs (AMD EPYC)."]}}